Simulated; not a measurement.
{"material": "Tl(0001) on Ga₂O₃(100) (β-gallia structure)", "family": "metal films on oxides and halides", "design": {"metal": "Tl(0001)", "substrate": "Ga2O3(100)"}, "interface": "Tl(0001) on Ga₂O₃(100) (β-gallia structure)", "metal_structure": "hcp", "model": "A clean film on a clean face, at 0 K. It is strained to a common cell with at least six of its atoms to a layer, and never to a smaller one or a multiple of that, even where the two lattices match, so it usually meets the face at many different sites. The work of adhesion is the work to part them, or twice the metal's surface energy if that is less. The contact angle follows from it by the Young–Dupré equation.", "method": "r²SCAN+rVV10 with PAW at 450 eV, in the DFT code. The learned potential PET-MAD searched for the face's reconstruction and the film's placing, and DFT relaxed the lowest that it found, with the ceramic's lower half held and the film's outer layers rigid. There is no dipole correction. Each material's crystal and surface energy, and an insulator's band edges, were calculated once beforehand, and aren't among this design's timed runs.", "check_against_measurements": {"summary": "The work of adhesion was compared with published wetting, mostly read at second hand (Harding 1970, Ogino 1973, Li 1992, Gladkikh 2015, and others). Nearly all is of liquid drops, whose works were divided by 0.78, the median ratio of the liquids' measured tensions to the calculated surface energies. On 46 pairs, changes were 0.73 J/m² off, against 0.84 for predicting none, but changes of substrate alone were no better than predicting none, and Fe, Co and Ni on silica came out about 1 J/m² too low. So the least change is supported only for a change of metal. A single contact angle, fitted to all pairs, does better, at 0.60. Pairs that reacted in the laboratory were left out, though some are allowed here, such as Ti on MgO. The angle was not scored, and the height and the barrier are unchecked. Three pairs that were found later, on Y₂O₃ and BaTiO₃, were missed by 0.4 to 0.6 J/m², and leave those figures nearly as they are. Only 16 of the listed crystals were compared, so the rest are unchecked, as are films of Sb, Bi and compounds.", "properties": {"work of adhesion": {"bar": "missed, with an error in a change of 0.73 J/m² where at most 0.45 was allowed, and 73% of signs right where 80% were needed", "least_change_taken_as_resolved": "0.8 J/m²"}}, "failed": {"a work of adhesion's change between two substrates": "an error in a change of 0.68 J/m², against a bar of 0.45 and 0.60 for predicting no change"}}, "warnings": ["A barrier below about 1 eV may be no barrier at all, since r²SCAN's Fermi level stops near its own conduction edge, which lies up to 0.8 eV below HSE06's."], "work_of_adhesion_J_per_m2": 0.54, "work_to_part_J_per_m2": 0.54, "work_to_part_before_sides_relax_J_per_m2": 0.56, "work_to_part_by_PET_MAD_J_per_m2": 0.4, "contact_angle_degrees": 82, "metal_surface_energy_J_per_m2": 0.47, "ceramic_surface_energy_mean_of_both_faces_J_per_m2": 0.88, "first_layer_above_highest_ceramic_atom_angstrom": 2.94, "first_layer_to_nearest_ceramic_atom": {"Tl–O": {"least_angstrom": 2.94, "mean_angstrom": 3.07}, "Tl–Ga": {"least_angstrom": 3.57, "mean_angstrom": 3.73}}, "in_the_top_angstrom_of_a_cell_of_the_bare_face": "2 O and 2 Ga", "area_angstrom2": 70.3, "film_principal_strains": [0.0035, -0.051], "angle_as_laid_between_film_shortest_in_plane_bond_and_face_shortest_repeat_degrees": 28.6, "k_mesh": [4, 2, 1], "electron_barrier_with_HSE06_edges_eV": 0.24, "ceramic_HSE06_gap_on_its_mesh_eV": 4.26, "barrier_range_over_the_middle_atoms_eV": 0.54, "barrier_definition": "The bulk's HSE06 conduction edge, lined up on the electrostatic potential at the slab's middle atoms, less the slab's r²SCAN+rVV10 Fermi level. The range is the span of those atoms' line-ups. That span is between single sites of a thin, relaxed slab, and isn't the mean's error. In 173 test designs the innermost atoms alone moved the mean by at most about 0.25 eV.", "bulk_HSE06_and_r2SCAN_edges_seconds_on_16_CPUs": 66, "crystals": ["Ga₂O₃ is indexed in C2/m, with a = 12.210 Å, b = 3.032 Å, c = 5.794 Å, β = 103.8°, as DFT relaxed it."], "structure_relaxed_by_PET_MAD": {"cell_angstrom": [[-6.065, 0.0, 0.0], [-3.032, -11.588, 0.0], [0.0, 0.0, 32.669]], "elements": ["O", "O", "O", "O", "O", "O", "O", "O", "Ga", "Ga", "Ga", "Ga", "Ga", "Ga", "Ga", "Ga", "O", "O", "O", "O", "O", "O", "O", "O", "Ga", "Ga", "Ga", "Ga", "Ga", "Ga", "Ga", "Ga", "O", "O", "O", "O", "O", "O", "O", "O", "O", "O", "O", "O", "O", "O", "O", "O", "Ga", "Ga", "Ga", "Ga", "Ga", "Ga", "Ga", "Ga", "O", "O", "O", "O", "O", "O", "O", "O", "Ga", "Ga", "Ga", "Ga", "Ga", "Ga", "Ga", "Ga", "O", "O", "O", "O", "O", "O", "O", "O", "Tl", "Tl", "Tl", "Tl", "Tl", "Tl", "Tl", "Tl", "Tl", "Tl", "Tl", "Tl", "Tl", "Tl", "Tl", "Tl", "Tl", "Tl", "Tl", "Tl", "Tl", "Tl", "Tl", "Tl", "Tl", "Tl", "Tl", "Tl"], "positions_angstrom": [[-6.066, -0.172, 5.5], [-3.034, -0.172, 5.5], [-6.066, -5.966, 5.5], [-3.034, -5.966, 5.5], [-6.063, -2.681, 5.521], [-3.031, -2.681, 5.521], [-6.063, -8.475, 5.521], [-3.031, -8.475, 5.521], [-4.549, -1.424, 5.765], [-1.517, -1.424, 5.765], [-4.549, -7.218, 5.765], [-7.582, -7.218, 5.765], [-6.063, -4.329, 6.404], [-3.031, -4.329, 6.404], [-6.063, -10.123, 6.404], [-3.031, -10.123, 6.404], [-4.548, -4.338, 7.475], [-1.515, -4.338, 7.475], [-4.548, -10.132, 7.475], [-7.58, -10.132, 7.475], [-4.548, -1.391, 7.658], [-1.515, -1.391, 7.658], [-4.548, -7.186, 7.658], [-7.58, -7.186, 7.658], [-6.064, -1.428, 8.669], [-3.032, -1.428, 8.669], [-6.064, -7.222, 8.669], [-3.032, -7.222, 8.669], [-4.548, -4.239, 9.451], [-1.516, -4.239, 9.451], [-4.548, -10.033, 9.451], [-7.581, -10.033, 9.451], [-6.064, -3.031, 9.529], [-3.032, -3.031, 9.529], [-6.064, -8.825, 9.529], [-3.032, -8.825, 9.529], [-6.064, -5.636, 9.618], [-3.032, -5.636, 9.618], [-6.064, -11.43, 9.618], [-3.032, -11.43, 9.618], [-4.548, -4.466, 11.482], [-1.515, -4.466, 11.48], [-4.548, -10.259, 11.482], [-7.58, -10.259, 11.482], [-4.547, -1.241, 11.572], [-1.515, -1.241, 11.567], [-4.547, -7.036, 11.571], [-7.58, -7.037, 11.569], [-6.064, -0.041, 11.625], [-3.032, -0.041, 11.625], [-6.064, -5.836, 11.625], [-3.032, -5.836, 11.625], [-4.546, -2.862, 12.383], [-1.514, -2.861, 12.381], [-4.546, -8.656, 12.386], [-7.578, -8.656, 12.386], [-6.063, -2.895, 13.431], [-3.029, -2.896, 13.431], [-6.063, -8.689, 13.436], [-3.03, -8.689, 13.436], [-6.066, -5.745, 13.627], [-3.029, -5.745, 13.627], [-6.061, -11.537, 13.626], [-3.033, -11.536, 13.626], [-4.547, -5.755, 14.661], [-1.515, -5.762, 14.666], [-4.547, -11.548, 14.667], [-7.58, -11.555, 14.66], [-6.056, -2.868, 15.305], [-3.035, -2.868, 15.306], [-6.062, -8.662, 15.312], [-3.03, -8.662, 15.312], [-4.548, -1.6, 15.598], [-1.515, -1.599, 15.602], [-4.548, -7.388, 15.605], [-7.581, -7.398, 15.605], [-4.545, -4.132, 15.619], [-1.513, -4.132, 15.622], [-4.546, -9.922, 15.625], [-7.578, -9.932, 15.626], [-7.512, -7.772, 18.673], [-10.536, -6.207, 18.461], [-7.512, -4.496, 18.508], [-7.505, -11.081, 18.454], [-10.546, -9.523, 18.675], [-13.586, -14.438, 18.75], [-10.545, -12.803, 18.509], [-9.251, -7.8, 21.603], [-6.185, -6.136, 21.557], [-9.232, -4.504, 21.574], [-9.217, -11.125, 21.558], [-12.284, -9.459, 21.604], [-9.268, -14.424, 21.618], [-12.264, -12.754, 21.572], [-7.393, -7.811, 24.411], [-10.425, -6.155, 24.411], [-7.393, -4.5, 24.411], [-7.393, -11.122, 24.411], [-10.425, -9.466, 24.411], [-13.457, -14.433, 24.411], [-10.425, -12.777, 24.411], [-9.414, -7.811, 27.169], [-6.382, -6.155, 27.169], [-9.414, -4.5, 27.169], [-9.414, -11.122, 27.169], [-12.447, -9.466, 27.169], [-9.414, -14.433, 27.169], [-12.447, -12.777, 27.169]]}, "structure_relaxed_by_DFT": {"cell_angstrom": [[-6.065, 0.0, 0.0], [-3.032, -11.588, 0.0], [0.0, 0.0, 32.669]], "elements": ["O", "O", "O", "O", "O", "O", "O", "O", "Ga", "Ga", "Ga", "Ga", "Ga", "Ga", "Ga", "Ga", "O", "O", "O", "O", "O", "O", "O", "O", "Ga", "Ga", "Ga", "Ga", "Ga", "Ga", "Ga", "Ga", "O", "O", "O", "O", "O", "O", "O", "O", "O", "O", "O", "O", "O", "O", "O", "O", "Ga", "Ga", "Ga", "Ga", "Ga", "Ga", "Ga", "Ga", "O", "O", "O", "O", "O", "O", "O", "O", "Ga", "Ga", "Ga", "Ga", "Ga", "Ga", "Ga", "Ga", "O", "O", "O", "O", "O", "O", "O", "O", "Tl", "Tl", "Tl", "Tl", "Tl", "Tl", "Tl", "Tl", "Tl", "Tl", "Tl", "Tl", "Tl", "Tl", "Tl", "Tl", "Tl", "Tl", "Tl", "Tl", "Tl", "Tl", "Tl", "Tl", "Tl", "Tl", "Tl", "Tl"], "positions_angstrom": [[-6.066, -0.172, 5.5], [-3.034, -0.172, 5.5], [-6.066, -5.966, 5.5], [-3.034, -5.966, 5.5], [-6.063, -2.681, 5.521], [-3.031, -2.681, 5.521], [-6.063, -8.475, 5.521], [-3.031, -8.475, 5.521], [-4.549, -1.424, 5.765], [-1.517, -1.424, 5.765], [-4.549, -7.218, 5.765], [-7.582, -7.218, 5.765], [-6.063, -4.329, 6.404], [-3.031, -4.329, 6.404], [-6.063, -10.123, 6.404], [-3.031, -10.123, 6.404], [-4.548, -4.338, 7.475], [-1.515, -4.338, 7.475], [-4.548, -10.132, 7.475], [-7.58, -10.132, 7.475], [-4.548, -1.391, 7.658], [-1.515, -1.391, 7.658], [-4.548, -7.186, 7.658], [-7.58, -7.186, 7.658], [-6.064, -1.428, 8.669], [-3.032, -1.428, 8.669], [-6.064, -7.222, 8.669], [-3.032, -7.222, 8.669], [-4.548, -4.239, 9.451], [-1.516, -4.239, 9.451], [-4.548, -10.033, 9.451], [-7.581, -10.033, 9.451], [-6.064, -3.031, 9.529], [-3.032, -3.031, 9.529], [-6.064, -8.825, 9.529], [-3.032, -8.825, 9.529], [-6.064, -5.636, 9.618], [-3.032, -5.636, 9.618], [-6.064, -11.43, 9.618], [-3.032, -11.43, 9.618], [-4.548, -4.461, 11.45], [-1.517, -4.462, 11.449], [-4.549, -10.255, 11.45], [-7.581, -10.256, 11.451], [-4.548, -1.252, 11.525], [-1.517, -1.253, 11.52], [-4.549, -7.047, 11.523], [-7.581, -7.048, 11.522], [-6.065, -0.05, 11.637], [-3.032, -0.05, 11.637], [-6.065, -5.844, 11.636], [-3.032, -5.844, 11.637], [-4.548, -2.86, 12.387], [-1.517, -2.859, 12.383], [-4.549, -8.654, 12.386], [-7.581, -8.654, 12.386], [-6.066, -2.891, 13.413], [-3.031, -2.89, 13.416], [-6.064, -8.684, 13.416], [-3.033, -8.685, 13.415], [-6.067, -5.746, 13.584], [-3.031, -5.745, 13.585], [-6.062, -11.54, 13.586], [-3.036, -11.539, 13.586], [-4.549, -5.756, 14.643], [-1.516, -5.761, 14.649], [-4.549, -11.551, 14.652], [-7.581, -11.554, 14.642], [-6.059, -2.868, 15.31], [-3.036, -2.868, 15.316], [-6.065, -8.662, 15.315], [-3.031, -8.662, 15.314], [-4.55, -1.599, 15.548], [-1.515, -1.6, 15.558], [-4.548, -7.39, 15.554], [-7.581, -7.396, 15.553], [-4.549, -4.132, 15.567], [-1.515, -4.134, 15.576], [-4.549, -9.924, 15.576], [-7.58, -9.93, 15.572], [-7.404, -7.879, 18.591], [-10.435, -6.287, 18.425], [-7.417, -4.587, 18.481], [-7.407, -11.198, 18.427], [-10.441, -9.602, 18.568], [-13.476, -14.541, 18.624], [-10.45, -12.88, 18.5], [-9.294, -7.736, 21.468], [-6.238, -6.082, 21.456], [-9.278, -4.441, 21.481], [-9.268, -11.056, 21.466], [-12.325, -9.406, 21.486], [-9.296, -14.362, 21.485], [-12.316, -12.704, 21.458], [-7.419, -7.793, 24.227], [-10.451, -6.138, 24.227], [-7.419, -4.482, 24.227], [-7.419, -11.104, 24.227], [-10.451, -9.449, 24.227], [-13.483, -14.415, 24.227], [-10.451, -12.76, 24.227], [-9.44, -7.793, 26.985], [-6.408, -6.138, 26.985], [-9.44, -4.482, 26.985], [-9.44, -11.104, 26.985], [-12.473, -9.449, 26.985], [-9.44, -14.415, 26.985], [-12.473, -12.76, 26.985]]}, "run_times": ["search of a film's placings with PET-MAD (108 atoms): 47 s on 16 vCPUs (AMD EPYC).", "r²SCAN+rVV10 relaxation of a slab, 5 runs (28 to 108 atoms): 45 to 194 s each on 16 vCPUs (AMD EPYC, Intel Xeon).", "r²SCAN+rVV10 levels of a slab (108 atoms): 41 s on 16 vCPUs (AMD EPYC)."]}